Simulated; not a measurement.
{"step": "Ge–Ge + H₂O → Ge–OH + H–Ge", "site": "a vacancy of O", "place": "1.5 Å into the Ge from interface 1, Ge(001) under GeO₂", "stack": "GeO₂ on Ge(001) (model 2)", "series": ["the reactions of one O vacancy (at O138, a vacancy of O) in a stack of GeO₂ on Ge(001) (model 2), by the reagent"], "model": "The clean cell has 192 atoms and is 11.4 × 11.4 Å in the plane. It repeats 18 Å of Ge and 10 Å of amorphous GeO₂, with no vacuum. In the plane the Ge has r²SCAN's lattice constant (a = 5.677 Å). The film is one small, fully bonded network of about 3.7 g/cm³, which stands in for the glass. The channel's atoms with one, two and three bonds to O number 3, 6 and 1 at interface 1, and 3, 3 and 4 at interface 2. The cell is one of 48 networks that were annealed by switching bonds under a model of springs, with four H atoms on chosen sorts of site. The learned potential PET-MAD relaxed the lowest, and r²SCAN chose among eight for a low energy, a clean gap, a small field in the channel and a usual density. The cell was aged until 47 anneals and pushes with PET-MAD proposed nothing that r²SCAN put 0.01 eV lower. r²SCAN then relaxed its atoms and its period. A real interface has many local structures, and this is only one.", "method": "Plane-wave PAW DFT in our DFT code, with waves that fade out about a cutoff of 510 eV and end at 561, the one k-point (¼, ¼, ¼) and 0.01 eV of Gaussian smearing. A model of springs sketched routes for this step, with its possible partners and the sides from which they meet. A learned potential followed those, and proposed 3 routes. The meta-GGA r²SCAN took a single point at each one's top, and relaxed the ends of each, with all atoms free in a fixed lattice. It ran a climbing-image nudged elastic band of five inner images on 3 of them, and the one with about the lowest top is given, with a preference for the named bonds and for low ends. The screened hybrid HSE06 then relaxed that route's ends and band again. The values in the double range-separated hybrid HISS are single points on HSE06's structures. The values in r²SCAN+rVV10 and the GGA RPBE are single points on r²SCAN's structures. The periodic images of each stage's fitted dipole are removed by this study's own model of layered dielectrics. Every functional's start, top and end were solved with a search for lower electronic states. This is one step at one site of one model, and another mechanism can be lower. The energies have no vibrations, tunnelling or temperature.", "known_errors": "Against 10 measured activation energies of H₂'s reaction with dangling bonds and of the H's loss, with zero-point terms, HSE06 was 0.35 eV off on average (16% of their size). That missed our marks, but beat predicting no change between like cases. The others' mean misses were: HISS 0.36 eV (17%), r²SCAN 0.39 eV (18%). At the Si and Ge of a channel, its barriers counted from H₂ in the gas were on average 0.33 eV too low (21%), and its energies to free an H atom 0.48 eV too high (18%). Some of the measured barriers count from H₂ dissolved in the oxide, which could move that first error by 0.1 eV (6%) either way. Those are all in Si, SiGe, SiC or SiO₂, and no other material's, passivant's or step's energy was checked. In 162 cases drawn at random, a wider search from another seed found a top over 0.1 eV lower in r²SCAN for 11, by up to 1.05 eV (65% of its barrier). In 124 cases, VASP's r²SCAN barrier on the same structures differed by 0.01 eV on average (0.9%). A site alone was relaxed once from the clean stack's structure, with no search for lower forms. ", "notes": ["In r²SCAN another route's end, with the products placed otherwise, lies 0.12 eV under this one's, so the barrier from there is that much higher."], "conventions": "The reaction energy is the end's less the start's. Each is this route's own local minimum, with the reactants or the products side by side, and their lowest form can lie well under it. Atoms keep their numbers in the clean stack, but for added ones and the site's own H, which follow those, and z runs across the layers. Each near atom is given in one periodic image, so a bond may cross the cell's edge. An IAO charge is an atom's charge in our DFT code's intrinsic atomic orbitals.", "bonds_in_HSE06": {"broken": ["Ge94–Ge126", "O193–H195"], "formed": ["Ge94–O193", "Ge126–H195"]}, "barrier_eV": {"HSE06": 2.18, "HISS": 2.3, "r²SCAN": 2.12, "r²SCAN+rVV10": 2.12, "RPBE": 2.2}, "reverse_barrier_eV": {"HSE06": 0.67, "HISS": 0.82, "r²SCAN": 0.64, "r²SCAN+rVV10": 0.62, "RPBE": 0.55}, "reaction_energy_eV": {"HSE06": 1.51, "HISS": 1.48, "r²SCAN": 1.48, "r²SCAN+rVV10": 1.49, "RPBE": 1.64}, "eV over the neutral site alone and H₂O in the gas": {"start": {"HSE06": -0.22, "HISS": -0.29, "r²SCAN": -0.48, "r²SCAN+rVV10": -0.7, "RPBE": 0.16}, "top": {"HSE06": 1.96, "HISS": 2.02, "r²SCAN": 1.64, "r²SCAN+rVV10": 1.42, "RPBE": 2.35}, "end": {"HSE06": 1.28, "HISS": 1.19, "r²SCAN": 1.0, "r²SCAN+rVV10": 0.79, "RPBE": 1.8}}, "agreement_of_the_functionals": {"spread_of_the_barrier": "0.18 eV, or 8% of HSE06's barrier", "all_give_the_reaction_energy_one_sign": true}, "paths": {"HSE06": {"distance_along_it_angstrom": [0.0, 1.3, 2.62, 3.66, 4.97, 6.19, 6.84], "uncorrected_energy_eV": [0.0, 0.17, 0.57, 1.03, 2.18, 1.54, 1.51], "lengths_angstrom": {"Ge94–Ge126": [2.5, 2.5, 2.52, 2.65, 3.29, 3.41, 3.36], "Ge94–O193": [3.03, 2.74, 2.35, 2.08, 1.86, 1.78, 1.78], "Ge126–H195": [3.42, 3.12, 2.95, 2.6, 1.75, 1.53, 1.54], "O193–H195": [0.96, 0.96, 0.96, 0.96, 1.23, 2.17, 2.24]}}, "r²SCAN": {"distance_along_it_angstrom": [0.0, 1.23, 2.25, 3.68, 4.94, 6.01, 6.95], "uncorrected_energy_eV": [0.0, 0.15, 0.45, 1.07, 2.12, 1.56, 1.48], "lengths_angstrom": {"Ge94–Ge126": [2.51, 2.51, 2.53, 2.69, 3.3, 3.46, 3.34], "Ge94–O193": [3.0, 2.75, 2.48, 2.07, 1.87, 1.79, 1.79], "Ge126–H195": [3.39, 3.14, 3.01, 2.58, 1.75, 1.52, 1.55], "O193–H195": [0.97, 0.96, 0.96, 0.97, 1.24, 2.15, 2.25]}}}, "hydrogen's_vibrations_in_r²SCAN": {"moving_atoms_with_all_others_held": ["H195"], "harmonic_modes_per_cm": {"start": [372, 1180, 3627], "top": ["944i", 959, 1215], "end": [638, 819, 1949]}, "zero_point_energy_to_add_eV": {"barrier": {"H": -0.186, "D": -0.132}, "reverse_barrier": {"H": -0.076, "D": -0.054}, "reaction_energy": {"H": -0.11, "D": -0.078}}}, "rates": {"about": "Estimates as (kT/h) exp(−barrier/kT), with any zero-point term above, and with no entropy or tunnelling. They are for atoms that already lie as at that end, so the supply of a reactant isn't in them. A barrier under 0.15 eV has none, nor has a path with no top between its ends, or an end that is held or that lies over a dip. The isotope ratio is from the harmonic partition functions of the modes above. An error of 0.1 eV is a factor of 18 at 125 °C, and of 6 at 400 °C.", "forward at 125 °C": {"log10_per_second": {"HSE06": -12.3, "HISS": -13.8, "r²SCAN": -11.6, "r²SCAN+rVV10": -11.6, "RPBE": -12.6}, "spread_in_decades": 2.2, "rate_over_that_with_D_for_every_moving_H": 5.6}, "forward at 400 °C": {"log10_per_second": {"HSE06": -1.8, "HISS": -2.7, "r²SCAN": -1.3, "r²SCAN+rVV10": -1.3, "RPBE": -1.9}, "spread_in_decades": 1.4, "rate_over_that_with_D_for_every_moving_H": 2.9}, "reverse at 125 °C": {"log10_per_second": {"HSE06": 5.4, "HISS": 3.5, "r²SCAN": 5.8, "r²SCAN+rVV10": 6.0, "RPBE": 6.9}, "spread_in_decades": 3.4, "rate_over_that_with_D_for_every_moving_H": 2.1}, "reverse at 400 °C": {"log10_per_second": {"HSE06": 8.7, "HISS": 7.6, "r²SCAN": 8.9, "r²SCAN+rVV10": 9.1, "RPBE": 9.6}, "spread_in_decades": 2.0, "rate_over_that_with_D_for_every_moving_H": 1.7}}, "electrons_in_HSE06": {"gap of Ge, eV": 0.67, "start": {"iao_charges": {"O193": -0.79, "H194": 0.39, "H195": 0.39, "Ge126": 0.93, "Ge94": 0.46}, "localised orbitals over the valence edge of Ge": [{"eV": -3.45, "spin": "both", "filling": 1.0, "largest_shares": {"O193": 0.19, "O104": 0.07}}]}, "top": {"iao_charges": {"O193": -0.7, "H194": 0.39, "H195": 0.19, "Ge126": 0.72, "Ge94": 0.79}}, "end": {"iao_charges": {"O193": -0.79, "H194": 0.39, "H195": -0.14, "Ge126": 1.04, "Ge94": 0.85}}}, "ends_in_HSE06": {"start": [{"atom": "O193", "bonds_angstrom": {"H195": 0.963, "H194": 0.963}, "bond_angles_degrees": [104.5]}, {"atom": "H194", "bonds_angstrom": {"O193": 0.963}}, {"atom": "H195", "bonds_angstrom": {"O193": 0.963}}, {"atom": "Ge126", "bonds_angstrom": {"O165": 1.762, "O152": 1.775, "Ge92": 2.461, "Ge94": 2.501}, "bond_angles_degrees": [95.7, 103.8, 105.1, 107.9, 115.3, 126.2]}, {"atom": "Ge94", "bonds_angstrom": {"O184": 1.787, "Ge88": 2.444, "Ge87": 2.455, "Ge126": 2.501}, "bond_angles_degrees": [98.4, 100.3, 107.4, 113.2, 113.5, 124.6]}], "end": [{"atom": "O193", "bonds_angstrom": {"H194": 0.964, "Ge94": 1.781}, "bond_angles_degrees": [110.7]}, {"atom": "H194", "bonds_angstrom": {"O193": 0.964}}, {"atom": "H195", "bonds_angstrom": {"Ge126": 1.544}}, {"atom": "Ge126", "bonds_angstrom": {"H195": 1.544, "O165": 1.757, "O152": 1.766, "Ge92": 2.403}, "bond_angles_degrees": [104.0, 104.5, 104.8, 111.0, 111.0, 120.1]}, {"atom": "Ge94", "bonds_angstrom": {"O184": 1.779, "O193": 1.781, "Ge88": 2.42, "Ge87": 2.483}, "bond_angles_degrees": [85.8, 95.8, 101.4, 106.1, 116.2, 136.2]}]}, "near_atoms_in_HSE06_angstrom": {"start": {"H195": [0.78, -1.71, 1.56], "O193": [0.26, -1.58, 0.76], "Ge126": [1.21, 1.05, -0.4], "H194": [-0.66, -1.68, 1.05], "Ge94": [-0.49, -0.14, -1.79], "O133": [-1.68, 1.46, 1.42], "O152": [2.48, 0.02, 0.29], "O165": [0.88, 2.22, 0.87], "O158": [-2.19, -1.12, 2.21], "Ge130": [-1.7, 0.45, 2.83], "Ge99": [-0.66, 2.91, 1.38], "O184": [-1.8, -1.17, -1.14], "O140": [-0.12, 0.29, 3.53], "Ge120": [3.48, -1.37, -0.18], "O156": [-3.65, -2.6, 0.03], "Ge88": [0.96, -1.58, -3.13], "Ge92": [2.29, 2.64, -1.94], "Ge87": [-1.88, 1.38, -3.14], "Ge122": [-3.7, -1.47, 1.37], "Ge113": [2.31, -2.99, -1.62], "O175": [-4.4, 0.1, 1.09], "Ge95": [-2.98, -2.41, -1.62], "O149": [1.8, -3.11, 2.81], "Ge96": [-1.92, 4.17, -0.28], "O181": [0.27, -4.66, 1.05], "O167": [4.03, -2.15, 1.33], "Ge118": [1.18, -4.85, -0.45], "O134": [4.04, 2.17, 2.11], "Ge119": [0.89, -4.62, 2.66], "Ge107": [3.55, -2.92, 2.83], "Ge80": [-0.5, -2.95, -4.54], "Ge97": [3.56, 4.24, -0.65], "Ge79": [-3.33, -0.04, -4.54]}, "top, those over 0.1 Å from the start": {"H195": [0.0, 0.0, 0.0], "O193": [-0.57, -1.03, -0.36], "Ge126": [1.28, 1.18, -0.08], "H194": [-1.39, -1.44, 0.0], "Ge94": [-0.7, -0.46, -2.12], "O133": [-1.44, 1.57, 1.56], "O152": [2.63, 0.13, 0.53], "O165": [1.12, 2.59, 1.04], "O158": [-2.14, -0.96, 2.31], "Ge130": [-1.58, 0.55, 2.96], "Ge99": [-0.5, 3.09, 1.52], "O184": [-2.02, -1.55, -2.54], "O140": [-0.03, 0.3, 3.68], "Ge120": [3.48, -1.28, -0.08], "O156": [-3.02, -2.19, -0.06], "Ge88": [1.07, -1.65, -3.25], "Ge122": [-3.57, -1.34, 1.39], "Ge95": [-3.2, -2.66, -1.8], "Ge96": [-1.86, 4.19, -0.19], "O181": [0.3, -4.51, 1.04], "O134": [4.13, 2.19, 2.16], "Ge79": [-3.39, -0.12, -4.47]}, "end, those over 0.1 Å from the start": {"H195": [0.09, 1.03, -0.8], "O193": [-0.5, -1.05, -0.23], "Ge126": [1.46, 1.44, -0.22], "H194": [-1.19, -1.68, 0.01], "Ge94": [-0.71, -0.5, -1.91], "O133": [-1.45, 1.52, 1.52], "O152": [2.31, 0.03, 0.43], "O165": [1.09, 2.59, 1.05], "O158": [-2.15, -1.03, 2.34], "Ge130": [-1.57, 0.5, 2.92], "Ge99": [-0.56, 3.05, 1.52], "O184": [-2.04, -1.55, -2.46], "O140": [-0.03, 0.27, 3.66], "Ge120": [3.38, -1.28, -0.12], "O156": [-3.09, -2.36, -0.03], "Ge92": [2.47, 2.78, -1.94], "Ge87": [-1.93, 1.33, -3.06], "Ge122": [-3.55, -1.4, 1.37], "Ge95": [-3.21, -2.69, -1.79], "O149": [1.77, -3.02, 2.86], "O181": [0.28, -4.52, 1.02], "Ge119": [0.87, -4.51, 2.65], "Ge97": [3.67, 4.39, -0.63], "Ge79": [-3.4, -0.12, -4.44]}}, "other_routes_in_r²SCAN": ["Its top lies 0.06 eV over the given one's.", "Its top lies 0.09 eV over the given one's."], "run_times": ["r²SCAN relaxation in our DFT code (192 atoms): 68 s on 16 vCPUs (AMD EPYC).", "r²SCAN single point with a search for lower states in our DFT code, 5 runs (191 to 194 atoms): 164 to 225 s each on 16 vCPUs (AMD EPYC).", "sketches of the reaction's routes from a model of springs: 3 s on 2 vCPUs (Intel Xeon).", "searches for saddles and their ends with a learned potential, and not DFT (194 atoms): 54 s on one shared H100.", "r²SCAN single point in our DFT code, 3 runs (194 atoms): 49 to 65 s each on 16 vCPUs (AMD EPYC, Intel Xeon).", "r²SCAN relaxation of a reaction's end in our DFT code, 7 runs (191 to 194 atoms): 125 to 335 s each on 16 vCPUs (AMD EPYC, Intel Xeon, Intel Xeon 6975P-C).", "r²SCAN elastic band in our DFT code, 3 runs (194 atoms): 687 to 1,085 s each on 32 vCPUs (AMD EPYC).", "HSE06 relaxation in our DFT code (192 atoms): 273 s on 32 vCPUs (AMD EPYC).", "HSE06 single point with a search for lower states in our DFT code (192 atoms): 41 s on one H200.", "HSE06 relaxation of a reaction's end in our DFT code, 3 runs (191 to 194 atoms): 266 to 413 s each on 32 vCPUs (AMD EPYC, Intel Xeon).", "HSE06 elastic band in our DFT code (194 atoms): 2,728 s on 32 vCPUs (AMD EPYC).", "HSE06 single point with a search for lower states in our DFT code, 4 runs (191 to 194 atoms): 733 to 871 s each on 32 vCPUs (AMD EPYC).", "HISS single point with a search for lower states in our DFT code, 4 runs (191 to 194 atoms): 877 to 2,416 s each on 32 vCPUs (AMD EPYC, Intel Xeon).", "HISS single point with a search for lower states in our DFT code (192 atoms): 61 s on one H200.", "RPBE single point with a search for lower states in our DFT code, 5 runs (191 to 194 atoms): 100 to 243 s each on 16 vCPUs (AMD EPYC, AMD EPYC 9755, Intel Xeon).", "r²SCAN+rVV10 single point with a search for lower states in our DFT code, 5 runs (191 to 194 atoms): 179 to 353 s each on 16 vCPUs (AMD EPYC, Intel Xeon).", "r²SCAN displacements of hydrogen in our DFT code, 3 runs (194 atoms): 238 to 1,528 s each on 16 vCPUs (AMD EPYC, Intel Xeon)."]}